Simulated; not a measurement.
{"formula": "Ba3Lu4O9", "space_group": "R32", "property": "surface energy and band edges", "of": {"face": "(0 1 -1 2)", "terminations": ["BaO, with O at 0.60 Å beneath it as cut", "O, with Ba at 0.18 Å beneath it as cut"]}, "method": {"name": "r²SCAN on a slab, with HSE06 for the band edges that are marked so", "program": "dft", "known_error": "In our tests on ten faces, ionisation energies were on average 0.4 eV off in HSE06 and 0.8 in r²SCAN, and up to 1.1 and 1.7 too low (MgO), and seven faces' affinities 0.3 and 0.4 eV off on average, and up to 0.9 and 1.2; the surface energy is untested."}, "notes": ["The band edges are the crystal's own, and leave out the face's states in the gap, which either side may hold.", "The cut breaks 18.5 Ba–O (2.70 to 3.33 Å) and 5.6 Lu–O (2.16 to 2.17 Å) bonds per nm², for the two new faces together.", "The slab's two sides differ, so its energy and stress are their means, and any pair of numbers is in the order of the terminations.", "The slab is bare and stoichiometric. A learned potential (PET-OMat) chose its cut and starting positions, from which r²SCAN relaxed it, with its middle held. A reconstruction may have been missed.", "The remaining notes are on the crystal's structure and ground state.", "The gap in r²SCAN is typically 20 to 30% too narrow, by our tests."], "caution": "Some of these results are doubtful; see the notes after them.", "structure": {"cell": {"a": 5.999, "c": 24.889}, "sites": [["Ba", "3a", 0, 0, 0], ["Ba", "6c", 0, 0, 0.4183], ["Lu", "6c", 0, 0, 0.157], ["Lu", "6c", 0, 0, 0.2819], ["O", "9d", 0.5498, 0, 0], ["O", "18f", 0.0121, 0.4611, 0.4436]], "relaxed_in": "r²SCAN", "starting_structure": "a calculated one from the Open Quantum Materials Database", "slab": {"atoms": 80, "thickness_A": 24.0, "surface_cell": {"a": 6.0, "b": 8.99, "gamma": 90.0}}}, "values": {"mean_surface_energy_J_per_m2": 0.93, "ionisation_energy_eV": [3.98, 4.09], "electron_affinity_eV": [0.39, 0.5], "ionisation_energy_hse06_eV": [4.88, 4.95], "electron_affinity_hse06_eV": [0.18, 0.25], "empty_surface_states_below_conduction_bottom_eV": 0.46, "mean_tensile_surface_stress_averaged_over_directions_N_per_m": 0.6, "outer_atoms_move_out_from_slab_middle_A": [{"O": 0.02, "Ba": -0.22}, {"O": -0.1}]}, "ground_state": {"method": "r²SCAN", "program": "dft", "energy_above_hull_meV_per_atom": 8, "magnetic_order": "none"}, "notes_on_the_results": {"notes": ["The lowest of the face's empty states lies only 0.85 eV under the lower of the two vacuum levels. If it's on that side, it may reach well outside the face.", "Another cut of this face, which the learned potential puts about as low or lower, wasn't calculated to the end or failed a check.", "The remaining notes are on the crystal's structure and ground state.", "The crystal lies 8 meV per atom above another structure of this formula, one from the Materials Project in space group R3."]}, "run_times": {"this_property": ["The learned potential PET-OMat, first guess at the structure, which DFT may not use (16 atoms): 10 s on 4 vCPUs (AMD EPYC).", "The learned potential PET-OMat, screening and relaxations of candidate slabs, 3 runs (at most 128 atoms): from 66 s (1 face) to 11 min (14 faces) on 16 vCPUs (AMD EPYC), summing to 14 min.", "r²SCAN single point, 8 runs (cell with vacuum): from 18 s (48 atoms, 16 k-points) to 2.3 min (96 atoms, 8 k-points) on 16 vCPUs, summing to 7.2 min.", "r²SCAN single point, 7 runs: from 17 s (16 atoms, 48 k-points) to 47 s (32 atoms, 48 k-points) on 4 vCPUs (AMD EPYC), summing to 3.8 min.", "r²SCAN relaxation in a fixed cell, 7 runs (cell with vacuum): from 13 s (32 atoms, 9 k-points, 6 steps) to 1.9 min (96 atoms, 3 k-points, 7 steps) on 16 vCPUs, summing to 6.1 min.", "r²SCAN single point with band energies, 3 runs (cell with vacuum): from 30 s (48 atoms, 16 k-points, bands at 12 k-points) to 3.0 min (80 atoms, 12 k-points, bands at 29 k-points) on 16 vCPUs (AMD EPYC), summing to 5.0 min.", "r²SCAN single point with band energies, 2 runs (16 atoms, bands at 1 k-point): 9 s (25 k-points) and 9 s (36 k-points) on 4 vCPUs (AMD EPYC).", "HSE06 single point with band energies (16 atoms, 25 k-points, bands at 4 k-points): 35 s on 16 vCPUs (AMD EPYC).", "HSE06 single point, 3 runs (cell with vacuum): from 4.2 min (32 atoms, 9 k-points) to 31 min (48 atoms, 6 k-points) on 16 vCPUs (AMD EPYC), summing to 51 min.", "Together these used 23 vCPU-hours.", "These runs were for 4 cuts of its faces together."]}}